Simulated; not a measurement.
{"formula": "Cs3Sr2NpO6", "space_group": "C2/m", "property": "magnetic ordering temperature, exchange couplings and magnons", "method": {"name": "r²SCAN+U (U = 1 eV on Np) fit to collinear orders' energies, with a classical Monte Carlo", "program": "The DFT code and UppASD 6.0.2", "known_error": "Our tests had too few crystals with such spins to give its error."}, "notes": ["These values belong to the calculated collinear order, which may well not be the real one, and another order would have others.", "The couplings are from the energies of collinear orders, with the relaxed crystal held. 10 runs were made, in cells of up to 24 atoms. The k-meshes have 18 to 24 points. The order's distortion, which is averaged out of the structure, is left out of these runs too. It lowers the calculated order, so the model can understate that order's stability and its ordering temperature.", "The Curie–Weiss temperature is much rougher than an ordering temperature, and can have the wrong sign where couplings compete.", "With the same couplings, quantum spins S would have mean-field and Curie–Weiss temperatures (S + 1)/S times as large as these classical ones.", "With a U the couplings and magnons may still be too strong. Classical spins order too low, which can hide that in the temperature.", "The remaining notes are on the crystal's structure and ground state.", "The ground state's moments on neptunium are the spins alone, without the orbital moments that spin–orbit coupling brings. The real moments on neptunium, and their order, may be quite different, or they may vanish.", "With spin–orbit coupling a gap in r²SCAN+U is usually too narrow, so it needn't be nearer the real one than the gap without.", "r²SCAN+U can choose the wrong magnetic order, or give one to a crystal that really has none."], "caution": "The crystal's structure or ground state is in some doubt; see the notes after the results.", "values": {"curie_temperature_K": null}, "structure": {"cell": {"a": 6.4, "b": 11.067, "c": 7.151, "beta": 107.28}, "sites": [["Cs", "2a", 0, 0, 0], ["Cs", "4g", 0, 0.3313, 0], ["Sr", "4h", 0, 0.1659, 0.5], ["Np", "2d", 0, 0.5, 0.5], ["O", "4i", 0.268, 0, 0.6762], ["O", "8j", 0.1997, 0.3562, 0.6694]], "relaxed_in": "r²SCAN+U (U = 1 eV on Np)", "starting_structure": "a calculated one from the Alexandria database"}, "ground_state": {"method": "r²SCAN+U", "program": "dft", "energy_above_hull_meV_per_atom": 0, "magnetic_order": "ferromagnetic", "kind_of_order_is_decided_in_this_method": false}, "notes_on_the_results": {"notes": ["Because of the f moments of Np, none of the figures below is given as a value.", "They are fitted to E = −Σ J e·e over pairs of unit vectors, so a positive J favours parallel spins. There are 5 couplings, out to 8.9 Å, which take in those of longer bonds. They have as many terms as there are energies, so nothing tests the fit. The spins are Np 2.0 μB, by the orders' net moments. Spin–orbit coupling is left out, and the functional describes the f moments of Np badly, so what follows may be far from the truth.", "The chief couplings in meV, each with the first atom's number of such neighbours: Np–Np +0.07 (2 at 6.39 Å), +0.02 (4 at 6.39 Å), +0.01 (2 at 7.15 Å), 0.00 (2 at 8.06 Å), +0.02 (4 at 8.85 Å).", "All of one atom's couplings add up to: Np +0.34 meV.", "In the model this order is stable against every small turn, so no spiral, canting or other order lies lower.", "In a classical Monte Carlo (UppASD) it orders at 1.0 K, against 1.3 K in mean field. The Curie–Weiss temperature is +1.3 K for these classical spins.", "Magnons, by UppASD's linear spin-wave theory without anisotropy: their band is 0.58 meV wide, and the stiffness D of ħω = Dq² is 2.9 meV Å², the geometric mean of three principal values that run from 2.6 to 3.6. That is an exchange stiffness A of 0.01 pJ/m.", "The remaining notes are on the crystal's structure and ground state.", "The magnetic order is undecided, since the lowest states are too close to rank with confidence.", "The gap depends on the order: in r²SCAN+U and on the same k-points, another state, with opposed spins and no net moment, has a gap that is 0.06 eV wider.", "An order of the f orbitals strains the crystal by up to 0.2% and shifts atoms by up to 0.01 Å, which is averaged out in the structure that is given."]}, "run_times": {"this_property": ["r²SCAN+U single point, 8 runs (24 atoms, spin-polarised): from 20 s (24 k-points) to 64 s (18 k-points) on 16 vCPUs, summing to 5.1 min.", "r²SCAN+U single point, 2 runs (24 atoms, 18 k-points, spin-polarised): 2.0 to 2.1 min each on 4 vCPUs (Intel Xeon).", "UppASD, classical Heisenberg Monte Carlo temperature scan with the model's ground state and spin waves (1 spin and 7 couplings per cell, supercells of some thousands of spins): 25 s on 16 vCPUs (AMD EPYC).", "Together these used 1.7 vCPU-hours."]}}